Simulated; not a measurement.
{"formula": "BaMgInGe2", "space_group": "I-4m2", "property": "plasma frequency and Fermi velocity", "method": {"name": "r²SCAN", "program": "The DFT code and BoltzTraP2 26.3.1", "known_error": "In our tests on 28 metals, its plasma frequencies missed the measured ones by 13% in the median and were mostly too high, most of all in the magnets Fe and FeSn, at 1.7 and 2.6 times the measured."}, "notes": ["BoltzTraP2 interpolated the bands from 387 irreducible k-points. The sums over the Fermi surface are at 300 K, without spin–orbit coupling. The plasma frequency is Drude's, unscreened. All electrons are taken to have one mean free path λ, which isn't calculated. Correlations that make electrons heavier are left out."], "structure": {"cell": {"a": 4.552, "c": 12.348}, "sites": [["Ba", "2a", 0, 0, 0], ["Mg", "2c", 0, 0.5, 0.25], ["In", "2d", 0, 0.5, 0.75], ["Ge", "4e", 0, 0, 0.386]], "relaxed_in": "r²SCAN", "starting_structure": "a calculated one from the Alexandria database"}, "values": {"plasma_frequency_eV": 4.06, "rms_fermi_velocity_1e5_m_per_s": 6.98, "resistivity_times_mean_free_path_1e-16_ohm_m2": 22.5, "lowest_plasma_frequency_eV": 2.81, "highest_plasma_frequency_eV": 5.8, "resistivity_times_mean_free_path_along_best_axis_1e-16_ohm_m2": 11.6, "resistivity_times_mean_free_path_along_worst_axis_1e-16_ohm_m2": 42.3}, "ground_state": {"method": "r²SCAN", "program": "dft", "energy_above_hull_meV_per_atom": 21, "magnetic_order": "none"}, "notes_on_the_results": {"notes": ["The plasma frequency is 2.81 eV in the ab plane and 5.80 along c, with a root mean square of 4.06. On their own k-mesh, these sums have 0.33 states per eV and atom at the Fermi level.", "The resistivity times λ is 42.3 × 10⁻¹⁶ Ω m² in the ab plane and 11.6 along c, with a harmonic mean of 22.5."]}, "run_times": {"this_property": ["r²SCAN single point with band energies, 4 runs (5 atoms, 400 k-points): from 13 s (bands at 65 k-points) to 29 s (bands at 320 k-points) on 4 vCPUs (AMD EPYC), summing to 92 s.", "r²SCAN single point with band energies (5 atoms, 400 k-points, bands at 387 k-points): 9 s on 16 vCPUs (AMD EPYC).", "BoltzTraP2, band interpolation and Boltzmann transport, 3 runs (5 atoms, 5 bands): from 9 s (153 irreducible k-points) to 11 s (387 irreducible k-points) on 4 vCPUs (AMD EPYC), summing to 31 s.", "Together these used 11 vCPU-minutes."]}}